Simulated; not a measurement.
{"formula": "La3Ni8Rh", "space_group": "R-3m", "property": "magnetic ground state among collinear orders", "method": {"name": "r²SCAN", "program": "dft", "known_error": "On metals of V to Ni other than oxides and halides in our tests, it told rightly whether a magnet has a net moment or is an antiferromagnet in 82 of 96, made strong magnets' net moments 14% too large on average, and gave moments to 13 of 22 that have no magnetic order. Its competing phases and elements may have used any of our builds. Put on one zero, their energies agreed within 0.13 meV per atom in nine of ten, but about one magnetic run in fifty ended in another state."}, "notes": ["The moments are spins alone, and a site's is that within a sphere whose radius is about 0.4 of its atom's shortest bond.", "A label such as La1 counts that element's sites, in the structure's order.", "Moments that are too large can reverse the polarisation's sign, as they do in iron.", "In our tests r²SCAN made most magnetic metals' net moments too large, a few by over half. A weak moment can be several times too large, and even a large one may not be real."], "caution": "Some of these results are doubtful; see the notes after them.", "values": {"magnetic_order": "ferromagnetic", "kind_of_order_is_decided_in_this_method": false, "net_moment_μB_per_formula_unit": 1.75, "magnetisation_T": 0.11, "site_moments_μB": {"La1": -0.06, "La2": -0.06, "Ni1": 0.36, "Ni2": 0.29, "Rh": 0.04}, "spin_polarisation_at_fermi_level_percent": -43, "list_of_orders": [{"order": "parallel spins", "energy_meV_per_magnetic_atom": 0}, {"order": "spins opposed in none of the Ni1–Ni1 pairs at 2.90 Å and all of the Ni2–Ni2 pairs at 4.77 Å", "energy_meV_per_magnetic_atom": 1.6}, {"order": "spins opposed in 2/3 of the Ni1–Ni1 pairs at 2.90 Å (0.2 μB on only 1/4 of the Ni)", "energy_meV_per_magnetic_atom": 13.3}]}, "structure": {"cell": {"a": 5.022, "c": 25.409}, "sites": [["La", "3a", 0, 0, 0], ["La", "6c", 0, 0, 0.1374], ["Ni", "6c", 0, 0, 0.333], ["Ni", "18h", 0.1659, 0.8341, 0.256], ["Rh", "3b", 0, 0, 0.5]], "relaxed_in": "r²SCAN", "starting_structure": "a calculated one from the Open Quantum Materials Database"}, "ground_state": {"method": "r²SCAN", "program": "dft", "energy_above_hull_meV_per_atom": 16}, "notes_on_the_results": {"notes": ["By their coarse meshes of k-points, the list's energies can be several meV off.", "The polarisation is averaged over about 0.1 eV, and is negative since it favours the minority spin.", "The magnetic order is undecided, since the lowest states are too close to rank with confidence. One of them has opposed spins and no net moment, and the values are for another. DFT often gives a metal weak moments that the real one lacks, so this one's may not be real.", "This is the lowest state found from 34 collinear starts. The list's distances and energies, per Ni, are from rougher runs with fewer k-points, on the structure relaxed from parallel spins. With the full k-points, and relaxed only where that promised a gain, the best other state lies 1.6 meV per Ni higher. The list leaves out the state without moments, which lies at +13.7."]}}